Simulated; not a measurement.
{"material": "amorphous Si₀.₉Al₀.₁O₁.₄₂N₀.₃₅ on 4H-SiC", "family": "amorphous insulators on GaN and silicon carbide", "design": {"channel": "4H-SiC", "host": "Si", "guest": "Al", "share": 0.1, "nitrogen": 0.2}, "what": "one cell of amorphous Si₀.₉Al₀.₁O₁.₄₂N₀.₃₅", "formula": "Al4N16O60Si39", "method": "Quenched from the melt with the learned potential PET-MAD, which also gave the vibrations, and relaxed with its cell in r²SCAN (our DFT code). The gap with vibrations is from one snapshot, so its difference from the gap at rest is noisy. A gap is at Γ. It passes over one filled level for every 20 anions, and up to as many empty ones that are spread over fewer than ten atoms. The optical permittivity is from r²SCAN in VASP.", "check_against_measurements": {"summary": "Barriers for holes were compared with 18 photoemission values from three groups, mostly of simple oxides on GaN. A change of insulator within one group's values was 0.63 eV off, against 1.03 eV for predicting no change, but among the metal oxides alone it was hardly better than predicting no change. Barriers for electrons failed the same check (1.6 eV off, no better than no change), and oxynitrides, the interface's own dipole and the other properties are unchecked.", "properties": {"barrier for holes": {"bar": "missed, with an error in a change of 0.63 eV, where 0.5 was allowed and predicting no change gives 1.03", "least_change_taken_as_resolved": "0.65 eV"}}, "failed": {"barrier for electrons": "an error in a change of 1.63 eV, against a bar of 0.50 and 1.60 for predicting no change"}}, "known_limit": "Against 12 measured cases on GaN and SiC, ten of this method's conduction edges were within about 0.8 eV, as often high as low. MgO's was about 3 eV too low, and that of an oxide of Al and Ti 1.5 eV too high. So a change in the barrier for electrons between insulators was no better than predicting none.", "caveats": ["By our own rule, a cell is partly crystallised if its cations' strongest Bragg peak is over half a perfect crystal's. Glassy ones have 0.15 to 0.4 of it, and some lie between.", "The hybrid's gaps of these glasses can miss those of real films by about 2 eV either way. Silica's is 9.9 eV against a measured 8.9 (Afanas'ev and Stesmans, 2000), and MgO's barriers on GaN are 2.3 eV for holes and 0.1 for electrons, against a measured 1.2 and 2.8 (Supardan and colleagues, 2019)."], "quench_ps": 14.1, "partly_crystallised": false, "density_g_cm3": 2.436, "optical_permittivity_zz": 2.475, "gap_ev": {"r2scan": 3.818, "hse06": 4.772, "dielectric_dependent_pbe0": 6.958, "dielectric_dependent_pbe0_with_vibrations": 6.65}, "cations": {"Al": {"anions_around": 4.0, "median_bond_angstrom": 1.825}, "Si": {"anions_around": 4.0, "median_bond_angstrom": 1.634}}, "largest_force_left_ev_angstrom": 0.027, "structure_from_learned_potential": {"lattice_angstrom": [[11.745, 0.0, 0.0], [0.0, 11.745, 0.0], [0.0, 0.0, 11.745]], "sites_fractional": [["O", 0.5338, 0.3519, 0.3524], ["O", 0.2328, 0.8448, 0.9868], ["O", 0.8303, 0.4841, 0.6671], ["O", 0.3955, 0.9846, 0.988], ["Si", 0.3568, 0.5983, 0.7768], ["Si", 0.7689, 0.5778, 0.3366], ["Si", 0.7802, 0.4131, 0.5621], ["Si", 0.0005, 0.2349, 0.2187], ["O", 0.277, 0.6019, 0.4422], ["O", 0.2638, 0.575, 0.6774], ["O", 0.39, 0.9949, 0.3276], ["Si", 0.7793, 0.9416, 0.7367], ["O", 0.5949, 0.7228, 0.5282], ["N", 0.8641, 0.7691, 0.9961], ["Si", 0.94, 0.2163, 0.4717], ["Si", 0.1043, 0.018, 0.088], ["Si", 0.5344, 0.3557, 0.6314], ["O", 0.1459, 0.5053, 0.0989], ["O", 0.1612, 0.4355, 0.5326], ["Si", 0.3994, 0.2646, 0.9971], ["O", 0.5262, 0.9297, 0.4954], ["Si", 0.7822, 0.357, 0.2005], ["O", 0.5171, 0.7962, 0.9027], ["Si", 0.5214, 0.4517, 0.8675], ["O", 0.0625, 0.7756, 0.3905], ["O", 0.7455, 0.2948, 0.3247], ["Si", 0.2695, 0.2949, 0.2377], ["O", 0.0396, 0.1088, 0.1716], ["O", 0.468, 0.5653, 0.3616], ["O", 0.009, 0.2333, 0.3561], ["O", 0.0814, 0.0107, 0.696], ["O", 0.1401, 0.8037, 0.7738], ["O", 0.9827, 0.6243, 0.579], ["Si", 0.2025, 0.4843, 0.4121], ["O", 0.4472, 0.2572, 0.6733], ["O", 0.7892, 0.4988, 0.2275], ["N", 0.3035, 0.3977, 0.3435], ["O", 0.8299, 0.9983, 0.0548], ["O", 0.2744, 0.1713, 0.2941], ["Si", 0.4822, 0.9051, 0.3654], ["Si", 0.7128, 0.8348, 0.3204], ["Si", 0.7993, 0.0958, 0.9562], ["O", 0.9766, 0.943, 0.4781], ["Si", 0.1903, 0.7556, 0.8917], ["N", 0.7249, 0.4904, 0.4446], ["O", 0.3886, 0.4797, 0.8382], ["O", 0.6632, 0.35, 0.1311], ["O", 0.6559, 0.8597, 0.0729], ["Si", 0.0548, 0.1862, 0.9159], ["N", 0.2297, 0.9811, 0.1607], ["Si", 0.6335, 0.8578, 0.5475], ["Si", 0.5702, 0.6865, 0.846], ["Si", 0.3181, 0.9048, 0.0765], ["N", 0.6578, 0.3244, 0.5563], ["N", 0.029, 0.6939, 0.1687], ["O", 0.1282, 0.3146, 0.204], ["O", 0.576, 0.5678, 0.9187], ["O", 0.8463, 0.1157, 0.4465], ["Si", 0.6031, 0.261, 0.0425], ["Al", 0.5191, 0.8766, 0.0219], ["O", 0.8342, 0.0133, 0.6341], ["Si", 0.0047, 0.7648, 0.0446], ["O", 0.036, 0.1799, 0.5625], ["Si", 0.1798, 0.9144, 0.7025], ["O", 0.182, 0.8677, 0.5682], ["O", 0.2478, 0.361, 0.7265], ["N", 0.3384, 0.2022, 0.8769], ["O", 0.8238, 0.8431, 0.2263], ["O", 0.4819, 0.194, 0.088], ["Si", 0.8357, 0.7326, 0.8519], ["O", 0.4497, 0.4302, 0.5412], ["N", 0.437, 0.7655, 0.3648], ["N", 0.6939, 0.176, 0.9864], ["Si", 0.6601, 0.3559, 0.4103], ["Si", 0.3442, 0.6604, 0.3367], ["O", 0.1711, 0.9824, 0.3789], ["O", 0.244, 0.1603, 0.6604], ["Al", 0.9522, 0.7654, 0.2778], ["O", 0.0305, 0.898, 0.0816], ["O", 0.089, 0.3107, 0.9758], ["N", 0.5151, 0.345, 0.9577], ["O", 0.885, 0.6566, 0.3636], ["O", 0.758, 0.018, 0.845], ["Si", 0.7892, 0.8712, 0.0725], ["Si", 0.1821, 0.4629, 0.6679], ["O", 0.0579, 0.4803, 0.7254], ["Si", 0.434, 0.4283, 0.4047], ["Al", 0.0167, 0.6302, 0.439], ["Si", 0.1612, 0.3708, 0.0724], ["Si", 0.2639, 0.0334, 0.29], ["O", 0.866, 0.8403, 0.7705], ["N", 0.2989, 0.3219, 0.0945], ["N", 0.0928, 0.5366, 0.3355], ["Si", 0.1287, 0.5953, 0.2042], ["Si", 0.5523, 0.6798, 0.4027], ["O", 0.5996, 0.9077, 0.289], ["N", 0.143, 0.0778, 0.962], ["Si", 0.947, 0.5567, 0.694], ["N", 0.6719, 0.6911, 0.3206], ["N", 0.7517, 0.886, 0.455], ["O", 0.7045, 0.7065, 0.8213], ["O", 0.8844, 0.3329, 0.5193], ["O", 0.6625, 0.8891, 0.6767], ["Al", 0.291, 0.0525, 0.8922], ["Si", 0.8495, 0.9894, 0.5008], ["O", 0.0666, 0.2166, 0.7821], ["O", 0.4777, 0.6579, 0.7415], ["O", 0.579, 0.4255, 0.7414], ["Si", 0.1027, 0.8955, 0.4596], ["O", 0.2874, 0.9641, 0.7701], ["O", 0.0797, 0.7002, 0.9509], ["Si", 0.3236, 0.2461, 0.7385], ["Si", 0.1062, 0.1445, 0.6734], ["O", 0.4208, 0.8337, 0.1294], ["O", 0.9237, 0.1526, 0.933], ["O", 0.9146, 0.63, 0.8054], ["O", 0.293, 0.67, 0.8743], ["O", 0.2623, 0.6521, 0.2271], ["N", 0.9014, 0.3034, 0.1542]]}, "structure_after_r2scan": {"lattice_angstrom": [[11.691, -0.152, -0.162], [-0.152, 11.859, -0.225], [-0.162, -0.225, 11.744]], "sites_fractional": [["O", 0.525, 0.3554, 0.3488], ["O", 0.2344, 0.8525, 0.9811], ["O", 0.8284, 0.4854, 0.6665], ["O", 0.3996, 0.9916, 0.9868], ["Si", 0.3554, 0.5965, 0.7786], ["Si", 0.7681, 0.575, 0.3369], ["Si", 0.7786, 0.4128, 0.559], ["Si", 0.9998, 0.229, 0.2237], ["O", 0.2763, 0.6047, 0.4455], ["O", 0.2623, 0.5698, 0.6766], ["O", 0.3978, 0.996, 0.3299], ["Si", 0.7894, 0.9376, 0.7366], ["O", 0.5966, 0.7225, 0.5247], ["N", 0.8652, 0.7724, 0.994], ["Si", 0.9362, 0.215, 0.4743], ["Si", 0.1077, 0.0182, 0.0896], ["Si", 0.5322, 0.3588, 0.6313], ["O", 0.1381, 0.5003, 0.1032], ["O", 0.1536, 0.4363, 0.528], ["Si", 0.3972, 0.2728, 0.9971], ["O", 0.5335, 0.9286, 0.4947], ["Si", 0.7826, 0.3519, 0.2024], ["O", 0.5196, 0.8002, 0.8983], ["Si", 0.5212, 0.4554, 0.8699], ["O", 0.0631, 0.7775, 0.3918], ["O", 0.736, 0.2923, 0.3216], ["Si", 0.2704, 0.294, 0.2408], ["O", 0.0429, 0.106, 0.1752], ["O", 0.4644, 0.5656, 0.3632], ["O", 0.0081, 0.2277, 0.3613], ["O", 0.0785, 0.0055, 0.6945], ["O", 0.1419, 0.8023, 0.769], ["O", 0.9832, 0.6236, 0.5807], ["Si", 0.1974, 0.487, 0.4119], ["O", 0.4417, 0.2625, 0.6708], ["O", 0.7944, 0.4926, 0.2308], ["N", 0.2985, 0.4011, 0.3461], ["O", 0.8314, 0.0018, 0.0624], ["O", 0.2821, 0.1738, 0.2973], ["Si", 0.4865, 0.9036, 0.3636], ["Si", 0.7155, 0.8297, 0.3185], ["Si", 0.7969, 0.0932, 0.9617], ["O", 0.9821, 0.9519, 0.4695], ["Si", 0.1904, 0.7573, 0.8883], ["N", 0.7247, 0.4893, 0.4429], ["O", 0.3869, 0.4811, 0.8401], ["O", 0.6665, 0.3483, 0.1256], ["O", 0.6584, 0.8612, 0.0719], ["Si", 0.0533, 0.1809, 0.9196], ["N", 0.2362, 0.986, 0.16], ["Si", 0.639, 0.8564, 0.5452], ["Si", 0.5708, 0.6884, 0.8457], ["Si", 0.323, 0.9131, 0.0731], ["N", 0.6518, 0.3285, 0.5521], ["N", 0.0264, 0.6927, 0.1665], ["O", 0.1279, 0.3102, 0.2082], ["O", 0.5751, 0.5752, 0.9217], ["O", 0.8402, 0.113, 0.451], ["Si", 0.6029, 0.2584, 0.0355], ["Al", 0.522, 0.8836, 0.0184], ["O", 0.8454, 0.0089, 0.6372], ["Si", 0.0067, 0.7646, 0.0449], ["O", 0.0297, 0.1796, 0.5683], ["Si", 0.1793, 0.914, 0.7022], ["O", 0.1849, 0.8718, 0.5662], ["O", 0.2409, 0.3577, 0.7205], ["N", 0.3332, 0.2081, 0.8751], ["O", 0.826, 0.8401, 0.227], ["O", 0.4794, 0.2006, 0.0828], ["Si", 0.8373, 0.7333, 0.849], ["O", 0.4495, 0.4344, 0.5433], ["N", 0.4389, 0.7644, 0.3603], ["N", 0.685, 0.1654, 0.9815], ["Si", 0.6533, 0.3564, 0.406], ["Si", 0.3412, 0.6601, 0.3401], ["O", 0.1794, 0.9833, 0.3784], ["O", 0.2396, 0.1562, 0.6587], ["Al", 0.9513, 0.7621, 0.2778], ["O", 0.0345, 0.897, 0.0853], ["O", 0.0856, 0.3072, 0.9791], ["N", 0.5159, 0.3487, 0.9562], ["O", 0.8847, 0.6579, 0.3641], ["O", 0.7665, 0.0076, 0.8494], ["Si", 0.7922, 0.8736, 0.0721], ["Si", 0.1774, 0.4591, 0.665], ["O", 0.0559, 0.48, 0.7241], ["Si", 0.4306, 0.4322, 0.4074], ["Al", 0.0164, 0.6342, 0.4419], ["Si", 0.1584, 0.368, 0.0789], ["Si", 0.2717, 0.0359, 0.2923], ["O", 0.8724, 0.8356, 0.7672], ["N", 0.2975, 0.3239, 0.0991], ["N", 0.0877, 0.5397, 0.3359], ["Si", 0.1223, 0.5947, 0.2058], ["Si", 0.5529, 0.6797, 0.3975], ["O", 0.603, 0.901, 0.2886], ["N", 0.1432, 0.0774, 0.9651], ["Si", 0.9478, 0.5579, 0.6939], ["N", 0.6721, 0.6859, 0.3171], ["N", 0.757, 0.8817, 0.4551], ["O", 0.7044, 0.7066, 0.8168], ["O", 0.8818, 0.3323, 0.5182], ["O", 0.6693, 0.8874, 0.6754], ["Al", 0.2915, 0.058, 0.8941], ["Si", 0.8543, 0.9888, 0.5018], ["O", 0.0648, 0.2076, 0.7868], ["O", 0.476, 0.6539, 0.741], ["O", 0.5788, 0.429, 0.7445], ["Si", 0.1067, 0.9006, 0.4567], ["O", 0.2874, 0.9687, 0.7713], ["O", 0.0816, 0.7033, 0.9497], ["Si", 0.3197, 0.2477, 0.7365], ["Si", 0.1023, 0.1388, 0.6752], ["O", 0.4249, 0.8424, 0.1242], ["O", 0.9217, 0.1512, 0.9393], ["O", 0.9161, 0.6314, 0.806], ["O", 0.2915, 0.6714, 0.8733], ["O", 0.2577, 0.6504, 0.2295], ["N", 0.8999, 0.2947, 0.1606]]}, "run_times": ["r²SCAN and HSE06 on the channel's crystal in our DFT code (8 atoms): 8 s on 16 vCPUs (Intel Xeon).", "melt, quench and vibrations of the glass with PET-MAD, 6 runs (119 atoms): 1,418 to 2,712 s each on 4 vCPUs (AMD EPYC, Intel Xeon).", "r²SCAN relaxation of the glass in our DFT code, 6 runs (119 atoms): 96 to 355 s each on 16 vCPUs (AMD EPYC, Intel Xeon).", "levels of the glass in our DFT code, once with HSE06 and twice with dielectric-dependent PBE0, 6 runs (119 atoms): 161 to 348 s each on 16 vCPUs (AMD EPYC, Intel Xeon).", "melt and quench of the insulator on the channel with PET-MAD, 10 runs (290 atoms): 1,422 to 2,674 s each on 16 vCPUs (AMD EPYC).", "r²SCAN relaxation of the stack in our DFT code, 10 runs (386 atoms): 155 to 430 s each on 16 vCPUs (Intel Xeon)."]}